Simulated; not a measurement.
{"formula": "Ti2MnCo", "space_group": "P4/mmm", "property": "magnetic ground state among collinear orders", "method": {"name": "r²SCAN", "program": "dft", "known_error": "On metals of V to Ni other than oxides and halides in our tests, it told rightly whether a magnet has a net moment or is an antiferromagnet in 82 of 96, made strong magnets' net moments 14% too large on average, and gave moments to 13 of 22 that have no magnetic order. Its competing phases and elements may have used any of our builds. Put on one zero, their energies agreed within 0.13 meV per atom in nine of ten, but about one magnetic run in fifty ended in another state."}, "notes": ["The moments are spins alone, and a site's is that within a sphere whose radius is about 0.4 of its atom's shortest bond.", "Plain r²SCAN's moments in the antiferromagnetic metals that we tested were about right where the measured ones are large, but 1 to 2 μB too high where those are about 2 μB or less. Plain r²SCAN also gives moments, small or large, to many metals that have no magnetic order."], "caution": "Some of these results are doubtful; see the notes after them.", "values": {"magnetic_order": "antiferromagnetic", "kind_of_order_is_decided_in_this_method": true, "net_moment_μB_per_formula_unit": 0.0, "site_moments_μB": {"Ti": [0.16, -0.16], "Co": [1.03, -1.03]}, "list_of_orders": [{"order": "the ground state's order (spins opposed in none of the Co–Co pairs at 2.97 Å, all at 5.90 Å and none at 5.94 Å)", "energy_meV_per_magnetic_atom": -7.4}, {"order": "parallel spins", "energy_meV_per_magnetic_atom": 0}, {"order": "spins opposed in half of the Co–Co pairs at 2.97 Å, none at 5.90 Å and none at 5.94 Å", "energy_meV_per_magnetic_atom": 41}, {"order": "spins opposed in half of the Co–Co pairs at 2.97 Å, all at 5.90 Å and none at 5.94 Å", "energy_meV_per_magnetic_atom": 51}, {"order": "spins opposed in all of the Co–Co pairs at 2.97 Å, none at 5.90 Å and none at 5.94 Å (0.7 μB on Co)", "energy_meV_per_magnetic_atom": 94}]}, "structure": {"cell": {"a": 2.972, "c": 5.895}, "sites": [["Ti", "2g", 0, 0, 0.2433], ["Mn", "1c", 0.5, 0.5, 0], ["Co", "1d", 0.5, 0.5, 0.5]], "relaxed_in": "r²SCAN", "starting_structure": "a calculated one from the Open Quantum Materials Database"}, "ground_state": {"method": "r²SCAN", "program": "dft", "energy_above_hull_meV_per_atom": 0}, "notes_on_the_results": {"notes": ["By their coarse meshes of k-points, the list's energies can be several meV off.", "Spins are parallel out to 4.20 Å, and opposed in all of the Co–Co pairs at 5.90 Å and in none at 5.94 Å. The spins form alternating (001) layers, 5.9 Å apart.", "This is the lowest state found from 20 collinear starts. The list's distances and energies, per Co, are from rougher runs with fewer k-points, on the structure relaxed from parallel spins. With the two compared states relaxed and with the full k-points, this state lies 6.2 meV per Co below the state whose large Co spins are parallel. The list leaves out further states, from +53 up."]}}